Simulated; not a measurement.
{"formula": "Y2Al2Ge3", "space_group": "C2/m", "property": "optical response and colour of a metal", "method": {"name": "r²SCAN", "program": "dft", "known_error": "In our tests on 21 metals, its reflectance near 633 nm missed the measured one by 4 percentage points in the median, but by 19 to 28 in copper, TiN and AuAl₂, and in an earlier test by 38 in VN."}, "notes": ["The spectrum is that of independent particles, without local fields or spin–orbit coupling. The free electrons' damping isn't calculated, but taken as 0.1 eV. The transitions between bands are smeared by 0.1 eV, and their lifetimes, which would smooth peaks and dips, are left out.", "A reflectance is a flat surface's at normal incidence, and the colour is that of its mirror reflection in daylight. They and ε are means over polarisations. The film is free-standing and has that mean ε, and the sunlight is AM1.5G. The sphere is far smaller than the wavelength, and a value for a range is a mean over photon energy.", "The lowest plasmon is taken as the first energy at which ε₁ rises through zero with an ε₂ under 2, or under 5 if that zero is sharp. The strongest peak of energy loss can lie far higher. Over 8 eV ε₁ often grazes zero, so the plasmon can be many eV wide, and another zero could have counted. Its energy hasn't been tested against measurement."], "values": {"unscreened_plasma_energy_of_free_electrons_eV": 2.65, "least_unscreened_plasma_energy_over_polarisations_eV": 1.98, "polarisation_of_plasmon_and_onset": "in the direction in which the crystal conducts best", "lowest_plasmon_eV": 15.41, "interband_onset_eV": null, "reflectance_percent": {"450 nm": 48, "550 nm": 48, "633 nm": 49, "650 nm": 49}, "permittivity_at_633_nm": {"ε1": 8.7, "ε2": 20}, "interband_ε2": {"0.5 eV": 45, "0.75 eV": 22, "1 eV": 15, "1.25 eV": 17, "1.5 eV": 19, "2 eV": 19, "3 eV": 17, "5 eV": 11}, "colour_CIELAB": {"L*": 75, "a*": 0, "b*": 1, "C*": 1}, "sunlight_absorbed_by_an_opaque_piece_percent": 51, "daylight_through_a_10_nm_film_percent": 23, "width_of_hyperbolic_range_eV": 0.0, "absorption_of_a_small_sphere_in_water_um2_per_um3": {"400 to 700 nm": 11, "700 to 1350 nm": 4.8}, "mean_interband_ε2_from_800_to_2500_nm": 21}, "structure": {"cell": {"a": 15.188, "b": 4.14, "c": 11.737, "beta": 126.07}, "sites": [["Y", "4i", 0.1018, 0, 0.4511], ["Y", "4i", 0.2302, 0, 0.8347], ["Al", "4i", 0.0914, 0, 0.163], ["Al", "4i", 0.4525, 0, 0.1864], ["Ge", "4i", 0.1157, 0, 0.9674], ["Ge", "4i", 0.3371, 0, 0.6823], ["Ge", "4i", 0.4154, 0, 0.3738]], "relaxed_in": "r²SCAN", "starting_structure": "a calculated one from the Alexandria database"}, "ground_state": {"method": "r²SCAN", "program": "dft", "energy_above_hull_meV_per_atom": 16, "magnetic_order": "none"}, "notes_on_the_results": {"notes": ["The free electrons' plasma energy is 2.65 eV (3.1 along b, 2.7 nearly perpendicular to the ab plane and 2.0 at 5° from a). The plasmon is given for light polarised in the direction in which the crystal conducts best. That polarisation's ε₁ first rises through zero at 0.93 eV, but with an ε₂ of 15 that is too damped to count as a plasmon. The lowest zero that is sharp, or has little loss, is the plasmon at 15.41 eV.", "Up to 8 eV, the mean ε₂ of the transitions between bands has a local peak of 20 at 1.8 eV. For light polarised in the direction in which the crystal conducts best, the ε₂ of the transitions between bands is already over 1 at 0.3 eV, the lowest energy that is looked at, so no onset is given. A clear window, in which it stays under 1 just above the plasmon, is looked for only where the plasmon lies under 5 eV.", "At 633 nm, depending on the polarisation, the reflectance runs from 45 to 51%, a contrast of 6 points.", "The absorption of a small sphere of it in water has no strong, clear peak between 0.5 and 5 eV, but rises to 49 μm² per μm³ by 5 eV. The sphere's plasmon needs ε₁ near −3.5 and a small ε₂.", "From 3.45 eV to 3.96 eV, ε₁ is negative for one polarisation and positive for another, and that is the widest of several such stretches. But to count as hyperbolic it has to be larger in size than ε₂ in both, and no such range is 0.05 eV wide. Within that stretch it comes nearest at 3.73 eV, where ε is −1.7 + 20i along b and 1.4 + 17i at 8° from a."]}, "run_times": {"this_property": ["r²SCAN single point with independent-particle optics (14 atoms, 225 k-points, 105 empty bands, k·p interpolation between the k-points): 69 min on 4 vCPUs (Intel Xeon 6975P-C)."]}}